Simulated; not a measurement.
{"formula": "AgGa(SO4)2", "space_group": "C2/m", "property": "Seebeck coefficient against doping and temperature", "of": {"carriers": "electrons"}, "method": {"name": "Boltzmann equation at a constant relaxation time, on HSE06's bands with spin–orbit coupling, as our own script fitted them to its levels and r²SCAN's", "program": "The DFT code and BoltzTraP2 26.3.1", "known_error": "In our only tests with gaps over 1 eV in r²SCAN, on three oxides and TiCoSb, whose gaps reach 2.2 eV, it fell short of all 14 measured coefficients, typically by a third."}, "notes": ["BoltzTraP2 interpolated the bands from 275 k-points that symmetry leaves distinct, and misses further points near the edges by about 1 meV.", "Each mass is that of one parabolic band with as many electrons and the same conductivity or Seebeck coefficient.", "The values without an axis are for grains of all orientations side by side. In so low a symmetry the axes are the conductivity's principal ones, which are found anew at each doping and temperature.", "While one sign of carrier conducts, the coefficient depends on how the relaxation time changes with energy, and not on its length. The second set of values has scattering in proportion to the density of states, which in doped crystals missed measurements by more, nearly always falling short, and sometimes had the wrong sign.", "The highest power factor is sought among the dopings of 10¹⁷ to 10²¹ per cm³ that give the coefficient the carriers' own sign, and leave the Fermi level within 0.5 eV of the gap.", "Doping only moves the Fermi level in the static crystal's bands, which is crude at 10²¹ per cm³. Phonon drag and polarons are left out, and whether the crystal can be so doped or so heated isn't calculated.", "The remaining notes are on the crystal's structure and ground state.", "r²SCAN puts Cu's and Ag's filled d levels too high, so such a compound's gap is typically 0.8 to 1.5 eV too narrow, and can close."], "caution": "Some of these results are doubtful; see the notes after them.", "structure": {"cell": {"a": 7.945, "b": 5.131, "c": 7.265, "beta": 91.77}, "sites": [["Ag", "2a", 0, 0, 0], ["Ga", "2c", 0, 0, 0.5], ["S", "4i", 0.3608, 0, 0.7129], ["O", "4i", 0.2386, 0, 0.5553], ["O", "4i", 0.2874, 0, 0.8919], ["O", "8j", 0.0291, 0.2645, 0.3056]], "relaxed_in": "r²SCAN", "starting_structure": "a calculated one from the Materials Project"}, "values": {"net_doping_per_cm3": [1e+18, 1e+19, 1e+20, 1e+21], "seebeck_coefficient_microvolt_per_K": {"300 K": [-400, -210, -67, null], "600 K": [-490, -295, -122, null], "900 K": [-544, -347, -164, null]}, "seebeck_coefficient_with_scattering_by_density_of_states_microvolt_per_K": {"300 K": [-351, -167, -44, null], "600 K": [-442, -248, -86, null], "900 K": [-494, -298, -121, null]}, "seebeck_coefficient_by_axis_microvolt_per_K": {"best conducting": {"300 K": [-400, -210, -67, null], "600 K": [-490, -295, -122, null], "900 K": [-544, -347, -164, null]}, "second": {"300 K": [-400, -210, -67, null], "600 K": [-490, -295, -122, null], "900 K": [-544, -347, -164, null]}, "third": {"300 K": [-400, -210, -67, null], "600 K": [-490, -295, -121, null], "900 K": [-543, -346, -163, null]}}, "conductivity_over_relaxation_time_1e18_per_ohm_m_s": {"300 K": [0.058, 0.57, 5.5, null], "600 K": [0.056, 0.56, 5.5, null], "900 K": [0.055, 0.55, 5.4, null]}, "conductivity_over_relaxation_time_by_axis_1e18_per_ohm_m_s": {"best conducting": {"300 K": [0.066, 0.66, 6.4, null], "600 K": [0.065, 0.65, 6.3, null], "900 K": [0.063, 0.63, 6.2, null]}, "second": {"300 K": [0.057, 0.57, 5.5, null], "600 K": [0.056, 0.55, 5.4, null], "900 K": [0.054, 0.54, 5.3, null]}, "third": {"300 K": [0.05, 0.5, 4.8, null], "600 K": [0.049, 0.49, 4.7, null], "900 K": [0.048, 0.47, 4.6, null]}}, "fermi_level_above_the_conduction_band_bottom_eV": {"300 K": [-0.05, 0.02, 0.15, null], "600 K": [-0.17, -0.04, 0.14, null], "900 K": [-0.3, -0.11, 0.12, null]}, "conductivity_mass_in_electron_masses": {"300 K": [0.49, 0.49, 0.51, null], "600 K": [0.5, 0.5, 0.52, null], "900 K": [0.51, 0.51, 0.52, null]}, "seebeck_mass_in_electron_masses": {"300 K": [0.48, 0.48, 0.49, null], "600 K": [0.49, 0.49, 0.49, null], "900 K": [0.49, 0.49, 0.5, null]}, "highest_power_factor_over_relaxation_time_1e10_W_per_m_K2_s": {"300 K": 2.9, "600 K": 8.1, "900 K": 15}, "doping_at_that_power_factor_per_cm3": {"300 K": 3e+19, "600 K": 9e+19, "900 K": 2e+20}, "seebeck_coefficient_at_that_power_factor_microvolt_per_K": {"300 K": -130, "600 K": -131, "900 K": -135}, "gap_of_these_bands_eV": 4.92}, "ground_state": {"method": "r²SCAN", "program": "dft", "energy_above_hull_meV_per_atom": 0, "magnetic_order": "none"}, "notes_on_the_results": {"notes": ["The bands are r²SCAN's, corrected by a fit to HSE06's own levels at 49 k-points. Near the edges the fit misses a point that is left out of it by about 1 meV, on average.", "The bands have a gap of 4.92 eV, against a gap of 3.46 eV in r²SCAN with spin–orbit coupling.", "Within 0.3 eV of their bottom, the conduction bands have minima at Γ (one valley).", "A null Seebeck coefficient at one doping is where the Fermi level would lie over 0.5 eV beyond the gap, which wasn't calculated."]}, "run_times": {"this_property": ["r²SCAN+SOC single point with band energies, 6 runs (12 atoms, 60 k-points): from 7 s (bands at 12 k-points) to 21 s (bands at 107 k-points) on 16 vCPUs (AMD EPYC), summing to 82 s.", "Gaussian-process model of a hybrid's correction to the bands, 3 runs: 1 s each on 4 vCPUs (Intel Xeon), summing to 3 s.", "HSE06+SOC single point with band energies, 2 runs (12 atoms, 30 k-points, light settings): 48 s (bands at 16 k-points) and 52 s (bands at 21 k-points) on 16 vCPUs (AMD EPYC).", "BoltzTraP2, band interpolation and Boltzmann transport (12 atoms, 6 bands, 275 irreducible k-points): 6 s on 4 vCPUs (Intel Xeon).", "BoltzTraP2, band interpolation and search for valleys (12 atoms, 6 bands, 275 irreducible k-points): 3 s on 4 vCPUs (Intel Xeon).", "Together these used 49 vCPU-minutes."]}}